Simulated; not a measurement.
{"formula": "SrYAgTe3", "space_group": "P2_1/m", "property": "refractive index and optical absorption", "method": {"name": "r²SCAN+rVV10 by independent particles, moved to HSE06's gap, without excitons, local fields, phonons or spin–orbit coupling", "program": "dft", "known_error": "In our tests on 54 crystals with direct gaps over 1.2 eV, it missed the refractive index measured below the gap by 3% on average, while Abbe numbers were about a quarter too high, and absorption near the edge was often only half the measured."}, "notes": ["If p, d or f levels of Te form a band edge, spin–orbit coupling mixes them, which can brighten a weak or forbidden transition, though not one that parity forbids, and can shrink the spread between polarisations.", "The onsets share the error of HSE06's gap. In our tests on 80 compounds of Cu or Ag, HSE06 missed the measured gap by 0.35 eV on average, and was usually too narrow.", "The remaining notes are on the crystal's structure and ground state.", "r²SCAN+rVV10 puts Cu's and Ag's filled d levels too high, so such a compound's gap is typically 0.6 to 1.1 eV too narrow, and can close.", "With spin–orbit coupling a gap in r²SCAN+rVV10 is usually too narrow, so it needn't be nearer the real one than the gap without."], "caution": "Some of these results are doubtful; see the notes after them.", "values": {"refractive_index_at_long_wavelengths": 2.78, "electronic_permittivity": 7.74, "refractive_index_at_589_nm": 3.16, "refractive_index_at_589_nm_by_polarisation": {"at 23° from c": 3.12, "at 37° from a": 3.18, "along b": 3.2}, "birefringence_at_long_wavelengths": 0.045, "birefringence_at_589_nm": 0.078, "abbe_number": null, "onset_of_direct_absorption_at_1_per_μm_eV": 1.84, "onset_above_band_gap_eV": 0.61, "onset_of_direct_absorption_at_10_per_μm_eV": 2.84, "direct_absorption_at_589_nm_per_μm": 1.5, "efficiency_of_an_ideal_solar_cell_0.5_μm_thick_by_direct_absorption_percent": 16.6}, "structure": {"cell": {"a": 8.886, "b": 4.399, "c": 9.932, "beta": 104.15}, "sites": [["Ag", "2e", 0.0811, 0.25, 0.082], ["Sr", "2e", 0.1962, 0.25, 0.7511], ["Y", "2e", 0.6774, 0.25, 0.6661], ["Te", "2e", 0.0928, 0.25, 0.3694], ["Te", "2e", 0.5669, 0.25, 0.3434], ["Te", "2e", 0.7408, 0.25, 0.9816]], "relaxed_in": "r²SCAN+rVV10", "starting_structure": "a calculated one from the Alexandria database"}, "ground_state": {"method": "r²SCAN+rVV10", "program": "dft", "energy_above_hull_meV_per_atom": 0, "magnetic_order": "none"}, "notes_on_the_results": {"notes": ["Every transition is moved up by 0.35 eV, which makes the least direct gap 1.30 eV, as in HSE06. The band gap in HSE06 is 1.23 eV, and without phonons nothing is absorbed between the two.", "The transition across r²SCAN+rVV10's least direct gap, at Γ, is forbidden or nearly so: its Kane energy 2|p|²/m is under 0.01 eV. The first transition at that point whose mean Kane energy is 1 eV or more lies 1.12 eV higher.", "Direct absorption that is under 1 per μm, but can still matter in a thick piece, begins at the least direct gap of 1.30 eV.", "Some polarisation reaches 1 per μm at 1.68 eV, and at 2.09 eV all of them do, a spread of 0.41 eV. The first polarisation lies along b and the last at 29° from a, 90° apart.", "Up to 8 eV, the mean ε₂, smoothed by 0.1 eV, has a peak of 10 at 3.2 eV.", "Light of 589 nm lies above the direct gap, so the index there is the real part of a complex one, which we haven't tested and which can change fast with the wavelength. The mean index rises by 0.3795 from 656 to 486 nm, for an Abbe number of 5.7, which doesn't count, since the crystal absorbs at or near those wavelengths.", "Sunlight (AM1.5G) offers 38.5 mA/cm² above the band gap of 1.23 eV, of which a film 500 nm thick on a mirror, with no reflection at its front, absorbs 19.6 by direct transitions. With only the radiative loss of a perfect absorber with that gap, a film's efficiency would be 16.6%.", "Spin–orbit coupling, which is left out, narrows the least direct gap by 0.19 eV, and may move the onsets by as much. The absorption at 589 nm could then be much stronger."]}, "run_times": {"this_property": ["HSE06 single point with band energies (12 atoms, 48 k-points, bands at 2 k-points): 26 s on 32 vCPUs (AMD EPYC).", "HSE06 single point (12 atoms, 48 k-points): 18 s on 32 vCPUs (AMD EPYC).", "r²SCAN+rVV10 single point with independent-particle optics (12 atoms, 80 k-points, 174 bands, k·p interpolation between the k-points): 2.0 min on 4 vCPUs (AMD EPYC).", "r²SCAN+rVV10 single point with independent-particle optics (12 atoms, 80 k-points, 1 k-point for the optics, 40 empty bands): 21 s on 16 vCPUs (AMD EPYC).", "Together these used 37 vCPU-minutes."]}}